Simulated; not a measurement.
{"material": "amorphous SiO₂/largely crystalline HfO₂ with an oxide layer of Mo", "family": "dipole layers between amorphous silica and largely crystalline hafnia", "design": {"dopant": "Mo", "codopant": null, "share": 50}, "added_cations_1e14_per_cm2": {"Mo": 7.26}, "method": "Learned potentials made this structure. NEP89 quenched the two films, and PET-MAD relaxed them, and then, with every mass set to 25 u, melted the middle of the stack at 5000 K, held it at 3200 K for 4.5 ps, cooled it to 1400 K in 9 ps and then to 100 K, and relaxed it. r²SCAN at 500 eV (PAW, Γ point, dipole correction) then relaxed it for up to 12 steps, towards 0.12 eV/Å. Atoms tagged 0 stayed where the potentials put them, and those tagged 2 moved as one body. The undoped stacks' and crystalline oxides' values were calculated beforehand in the DFT code, with the same PAW files. A threshold shift is the vacuum step of a blank, which is the same stack with a layer of HfO₂, less this stack's.", "check_against_measurements": "This method missed its check: for six elements, differences between mean shifts were 0.32 V off, where 0.25 was allowed and predicting no change gives 0.44. That supports a large change's direction, and not its size. The other quantities are unchecked. No measured shift was compared for Mo.", "limits": "There is no silicon channel, gate metal or fixed charge, and the layer was put at the interface by hand. The potentials have no explicit long-range electrostatics. PET-MAD's energies favour large dipoles more than r²SCAN's do, so it probably exaggerates differences between layers. The slab's free faces can set its gap. The melt's height is fixed by an assumed volume for each oxide, which the added thickness mostly repeats.", "note": "This is one small glass. Its step scatters from glass to glass by 0.6 to 1.2 V, depending on the layer, so only the mean of many is a prediction. A state's shares are as the DFT code divides it among the atoms, and another division would give other shares.", "zero_of_the_shifts": "The blank only adds HfO₂ to HfO₂, which should shift nothing, yet its vacuum step lies 0.26 ± 0.05 V from that of the stack with no layer, for an unknown cause. So the zero of these shifts is unsure by about that much, and those from the blank were mostly more negative than the measured ones. This layer's mean shift is negative from the blank and positive from the stack with no layer, so the calculation doesn't show which way it moves a threshold.", "threshold_shift_of_all_cells_V": {"mean": -0.252, "standard_error": 0.083, "cells": 124, "mean_from_the_stack_with_no_layer": 0.008}, "r2SCAN": {"vacuum_step_hafnia_less_silica_eV": -0.78, "slab_gap_eV": 2.25, "highest_filled_state_shares": {"O": 0.95, "Si": 0.0, "Hf": 0.05, "Mo": 0.0}, "lowest_empty_state_shares": {"O": 0.39, "Si": 0.03, "Hf": 0.0, "Mo": 0.58}, "threshold_shift_V": -0.72, "largest_force_left_eV_per_angstrom": 0.096, "dopants": {"Mo": {"effective_coordination_number": 4.02, "oxygen_bond_angstrom": 1.794, "share_of_its_oxygens_on_Si": 0.21, "share_of_its_oxygens_on_Hf": 0.47}}, "Si_O_Si_bridges": 44, "oxygens_on_one_Si": 8, "O_O_bonds": 0}, "structure_from_the_learned_potentials": {"cell_angstrom": [10.5, 10.5, 31.0], "elements": "O Si O O O O Si O O O Si O O O Si O O Si O Si O Si O O O Si O Si Si O Si Si O O O O Si O O O O O Si O O O O O Si Si Si Si O O O O O O O O Si O O Si Si Si O O Si O Si O O Hf O Hf Hf Hf Hf O Hf O Hf Hf O O Hf O Hf O Hf O Hf O O Hf O O O Hf O Hf O O O O O O O O O O Hf O O O O O O O O O O O Hf Hf Hf O Hf O O Hf O O O O Hf O Hf O Hf O O O O O O O O Mo O Mo O O O O O O O Mo Mo O O Mo Mo O O O O O Mo O O O O Mo", "tags": "01010000100110100100010101110100001000111101111011010101101111101001001111221122122112121211222211111221222112212122211112221221111212111222212111111111111111111111111111111111", "positions_angstrom": [[2.121, 7.28, 5.325], [6.48, 8.722, 10.05], [10.264, 1.556, 8.06], [6.073, 1.808, 16.552], [2.691, 8.242, 7.814], [8.355, 8.876, 6.879], [4.831, 10.38, 6.209], [0.05, 10.174, 6.099], [6.607, 3.054, 13.091], [6.27, 8.581, 8.447], [0.687, 0.964, 6.836], [2.252, 8.53, 11.923], [1.23, 2.389, 10.113], [10.127, 7.461, 5.696], [2.494, 7.09, 11.15], [0.096, 8.623, 8.112], [5.405, 4.219, 6.475], [4.686, 5.427, 10.146], [1.073, 3.748, 7.665], [0.381, 2.865, 8.819], [3.674, 9.359, 5.63], [9.062, 3.947, 10.832], [3.021, 3.514, 5.802], [7.755, 9.681, 10.341], [0.8, 4.905, 5.341], [5.866, 4.408, 13.633], [6.76, 5.74, 13.228], [4.593, 0.361, 11.118], [0.868, 6.426, 5.909], [4.345, 4.53, 13.058], [1.425, 3.586, 6.089], [3.498, 0.993, 8.431], [4.831, 1.484, 5.734], [4.603, 10.494, 7.801], [5.737, 1.488, 11.118], [6.742, 6.724, 6.718], [9.913, 8.779, 6.65], [4.023, 2.496, 8.033], [3.452, 0.752, 10.024], [3.55, 4.342, 10.538], [8.074, 0.932, 12.282], [8.58, 5.434, 11.271], [6.857, 8.356, 6.961], [3.995, 6.871, 10.554], [3.901, 3.116, 17.475], [9.758, 3.902, 9.383], [5.976, 4.996, 10.996], [1.055, 6.288, 7.527], [3.056, 4.468, 12.108], [7.094, 5.968, 11.632], [1.317, 7.613, 8.417], [8.504, 9.962, 11.733], [0.813, 2.128, 5.686], [10.088, 9.696, 11.439], [2.126, 0.716, 7.579], [2.071, 10.195, 14.164], [0.879, 1.017, 12.417], [6.137, 9.443, 5.965], [7.783, 2.979, 10.721], [1.419, 7.195, 9.957], [3.624, 0.269, 14.167], [10.096, 3.339, 11.929], [2.16, 3.208, 12.468], [5.452, 5.758, 7.088], [7.032, 2.114, 11.843], [3.242, 7.932, 6.297], [4.287, 6.706, 6.481], [5.184, 9.416, 10.716], [4.372, 2.923, 6.49], [5.309, 5.519, 8.695], [0.943, 2.46, 11.727], [6.835, 7.385, 10.908], [4.306, 9.734, 21.991], [7.9, 5.856, 20.219], [2.593, 3.415, 23.654], [4.344, 4.829, 24.14], [4.229, 9.073, 16.806], [9.576, 3.212, 21.548], [4.343, 10.076, 24.153], [6.098, 5.941, 23.86], [6.161, 8.549, 21.494], [9.592, 3.412, 23.658], [0.843, 4.827, 24.14], [2.568, 8.404, 21.545], [2.746, 4.374, 15.441], [2.593, 0.689, 23.857], [9.601, 8.372, 21.573], [4.342, 8.703, 25.625], [0.838, 0.606, 20.38], [7.839, 3.454, 25.613], [4.181, 0.536, 20.299], [0.654, 6.461, 15.36], [9.594, 2.161, 25.242], [2.592, 8.663, 23.67], [4.34, 3.457, 25.611], [0.844, 10.075, 24.153], [9.518, 4.558, 20.04], [6.244, 9.41, 17.398], [2.545, 9.736, 20.072], [0.712, 5.839, 20.24], [4.478, 9.656, 14.957], [7.845, 4.827, 24.143], [0.843, 6.261, 25.671], [7.891, 9.787, 22.043], [4.344, 1.018, 25.67], [6.09, 3.417, 23.656], [6.091, 8.664, 23.67], [0.845, 2.029, 21.891], [7.854, 4.582, 21.987], [0.844, 1.017, 25.672], [0.846, 3.456, 25.61], [9.644, 9.775, 20.158], [2.594, 7.408, 25.249], [4.255, 4.567, 21.979], [7.849, 6.261, 25.674], [9.593, 0.684, 23.862], [6.095, 0.69, 23.86], [0.829, 5.911, 18.167], [9.65, 1.802, 20.118], [4.428, 2.047, 21.692], [4.572, 7.239, 21.287], [9.595, 5.939, 23.855], [9.591, 8.661, 23.668], [4.343, 6.262, 25.669], [6.048, 3.321, 21.52], [7.842, 10.075, 24.155], [6.094, 2.165, 25.24], [0.828, 4.552, 21.94], [2.569, 3.119, 21.57], [7.679, 2.091, 21.628], [2.54, 1.755, 20.043], [2.594, 2.166, 25.239], [7.754, 7.265, 21.715], [2.592, 5.941, 23.855], [4.398, 0.149, 18.235], [0.552, 0.708, 18.273], [8.064, 0.542, 20.369], [7.844, 1.016, 25.675], [9.595, 7.407, 25.249], [0.844, 8.702, 25.625], [6.095, 7.41, 25.251], [2.6, 4.5, 20.037], [7.839, 8.701, 25.627], [5.857, 1.992, 19.457], [0.06, 8.711, 13.772], [7.808, 6.018, 17.937], [3.966, 0.312, 12.589], [7.091, 10.363, 15.018], [2.202, 5.868, 12.165], [8.405, 9.365, 14.852], [6.01, 4.907, 20.223], [6.181, 0.899, 17.975], [2.518, 10.179, 16.703], [2.538, 6.94, 20.07], [7.921, 0.616, 18.29], [8.124, 8.033, 16.051], [8.155, 8.972, 13.005], [1.018, 1.77, 15.837], [9.58, 7.06, 19.992], [1.164, 7.084, 16.843], [1.008, 9.634, 12.715], [0.888, 9.78, 22.032], [5.608, 4.231, 15.225], [4.012, 3.331, 15.806], [4.041, 5.707, 20.171], [6.666, 7.638, 19.42], [9.671, 10.426, 15.512], [2.934, 7.535, 16.813], [5.506, 7.129, 16.709], [0.354, 8.645, 17.067], [6.943, 7.514, 17.576], [4.421, 5.826, 18.553], [0.828, 7.264, 21.779], [6.14, 10.113, 20.212], [3.764, 1.743, 14.803], [0.852, 0.284, 16.619]]}, "structure_after_r2SCAN": {"cell_angstrom": [10.5, 10.5, 31.0], "elements": "O Si O O O O Si O O O Si O O O Si O O Si O Si O Si O O O Si O Si Si O Si Si O O O O Si O O O O O Si O O O O O Si Si Si Si O O O O O O O O Si O O Si Si Si O O Si O Si O O Hf O Hf Hf Hf Hf O Hf O Hf Hf O O Hf O Hf O Hf O Hf O O Hf O O O Hf O Hf O O O O O O O O O O Hf O O O O O O O O O O O Hf Hf Hf O Hf O O Hf O O O O Hf O Hf O Hf O O O O O O O O Mo O Mo O O O O O O O Mo Mo O O Mo Mo O O O O O Mo O O O O Mo", "tags": "01010000100110100100010101110100001000111101111011010101101111101001001111221122122112121211222211111221222112212122211112221221111212111222212111111111111111111111111111111111", "positions_angstrom": [[2.121, 7.28, 5.325], [6.504, 8.755, 10.052], [10.264, 1.556, 8.06], [6.006, 1.924, 16.639], [2.691, 8.242, 7.814], [8.355, 8.876, 6.879], [4.831, 10.38, 6.209], [0.05, 10.174, 6.099], [6.608, 3.082, 13.086], [6.27, 8.581, 8.447], [0.687, 0.964, 6.836], [2.272, 8.598, 11.898], [1.236, 2.403, 10.113], [10.127, 7.461, 5.696], [2.511, 7.149, 11.155], [0.096, 8.623, 8.112], [5.405, 4.219, 6.475], [4.693, 5.477, 10.148], [1.073, 3.748, 7.665], [0.381, 2.865, 8.819], [3.674, 9.359, 5.63], [9.081, 3.986, 10.822], [3.021, 3.514, 5.802], [7.784, 9.703, 10.357], [0.8, 4.905, 5.341], [5.89, 4.447, 13.631], [6.794, 5.765, 13.218], [4.619, 0.402, 11.113], [0.868, 6.426, 5.909], [4.376, 4.569, 13.043], [1.425, 3.586, 6.089], [3.498, 0.993, 8.431], [4.831, 1.484, 5.734], [4.603, 10.494, 7.801], [5.756, 1.538, 11.073], [6.742, 6.724, 6.718], [9.913, 8.779, 6.65], [4.023, 2.496, 8.033], [3.458, 0.761, 10.026], [3.551, 4.401, 10.541], [8.078, 0.983, 12.275], [8.6, 5.477, 11.242], [6.857, 8.356, 6.961], [4.011, 6.927, 10.547], [3.848, 3.274, 17.472], [9.763, 3.914, 9.367], [5.99, 5.047, 10.985], [1.055, 6.288, 7.527], [3.074, 4.527, 12.115], [7.116, 6.004, 11.626], [1.317, 7.613, 8.417], [8.514, 10.003, 11.763], [0.813, 2.128, 5.686], [10.097, 9.747, 11.484], [2.126, 0.716, 7.579], [2.133, 10.242, 14.16], [0.906, 1.07, 12.432], [6.137, 9.443, 5.965], [7.796, 3.03, 10.721], [1.43, 7.204, 9.958], [3.671, 0.344, 14.178], [10.116, 3.386, 11.918], [2.173, 3.267, 12.46], [5.452, 5.758, 7.088], [7.035, 2.158, 11.829], [3.242, 7.932, 6.297], [4.287, 6.706, 6.481], [5.214, 9.462, 10.71], [4.372, 2.923, 6.49], [5.309, 5.519, 8.695], [0.962, 2.504, 11.729], [6.854, 7.428, 10.92], [4.297, 9.867, 22.086], [7.894, 6.002, 20.316], [2.574, 3.538, 23.752], [4.324, 4.952, 24.238], [4.271, 9.21, 16.869], [9.563, 3.354, 21.638], [4.324, 10.199, 24.252], [6.078, 6.064, 23.958], [6.151, 8.702, 21.588], [9.572, 3.534, 23.756], [0.824, 4.949, 24.238], [2.558, 8.531, 21.65], [2.785, 4.473, 15.369], [2.573, 0.812, 23.956], [9.586, 8.507, 21.674], [4.322, 8.825, 25.724], [0.832, 0.739, 20.483], [7.82, 3.576, 25.711], [4.159, 0.676, 20.41], [0.723, 6.526, 15.434], [9.574, 2.283, 25.34], [2.573, 8.786, 23.768], [4.32, 3.58, 25.709], [0.825, 10.198, 24.252], [9.509, 4.701, 20.136], [6.286, 9.575, 17.494], [2.529, 9.869, 20.183], [0.712, 5.991, 20.335], [4.532, 9.766, 15.014], [7.826, 4.95, 24.242], [0.823, 6.384, 25.769], [7.882, 9.924, 22.135], [4.324, 1.141, 25.769], [6.071, 3.54, 23.754], [6.071, 8.787, 23.769], [0.835, 2.162, 21.991], [7.837, 4.715, 22.074], [0.824, 1.14, 25.77], [0.826, 3.578, 25.709], [9.633, 9.903, 20.24], [2.574, 7.531, 25.348], [4.238, 4.707, 22.069], [7.829, 6.384, 25.772], [9.574, 0.807, 23.961], [6.076, 0.812, 23.958], [0.838, 6.1, 18.259], [9.65, 1.939, 20.217], [4.407, 2.178, 21.815], [4.571, 7.379, 21.388], [9.575, 6.062, 23.954], [9.572, 8.783, 23.767], [4.324, 6.385, 25.768], [6.026, 3.445, 21.618], [7.822, 10.197, 24.254], [6.074, 2.288, 25.339], [0.824, 4.684, 22.027], [2.548, 3.264, 21.664], [7.654, 2.232, 21.697], [2.529, 1.898, 20.141], [2.575, 2.288, 25.338], [7.731, 7.404, 21.81], [2.572, 6.064, 23.953], [4.389, 0.246, 18.344], [0.56, 0.793, 18.357], [8.072, 0.677, 20.46], [7.824, 1.138, 25.774], [9.575, 7.53, 25.348], [0.824, 8.825, 25.724], [6.076, 7.533, 25.349], [2.618, 4.636, 20.116], [7.819, 8.824, 25.725], [5.756, 2.194, 19.545], [0.073, 8.801, 13.813], [7.833, 6.196, 18.036], [4.041, 0.362, 12.603], [7.135, 10.524, 15.079], [2.242, 5.938, 12.189], [8.444, 9.518, 14.907], [5.984, 5.063, 20.33], [6.134, 1.08, 18.1], [2.546, 10.301, 16.737], [2.537, 7.074, 20.197], [7.883, 0.865, 18.402], [8.157, 8.218, 16.13], [8.152, 9.064, 13.068], [1.076, 1.902, 15.943], [9.571, 7.198, 20.095], [1.208, 7.211, 16.897], [1.036, 9.693, 12.743], [0.862, 9.91, 22.128], [5.631, 4.294, 15.223], [4.018, 3.42, 15.803], [4.061, 5.839, 20.271], [6.659, 7.81, 19.511], [9.735, 10.58, 15.52], [2.972, 7.674, 16.876], [5.537, 7.28, 16.797], [0.39, 8.781, 17.046], [6.965, 7.688, 17.672], [4.401, 5.977, 18.645], [0.808, 7.397, 21.883], [6.134, 10.288, 20.31], [3.777, 1.827, 14.794], [0.878, 0.406, 16.698]]}, "run_times": ["melt and quench of 2 cells with the learned potential PET-MAD, 64 runs (176 atoms): 2,245 to 7,920 s each on 4 vCPUs (AMD EPYC, Intel Xeon).", "r²SCAN relaxation, 128 runs (176 atoms): 134 to 1,519 s each on 16 vCPUs (AMD EPYC, Intel Xeon).", "HSE06 single point, 4 runs (176 atoms): 613 to 1,022 s each on 16 vCPUs (AMD EPYC, Intel Xeon)."]}